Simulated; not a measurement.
{"molecule": "PdI2", "what": "How palladium diiodide ionises, takes up an electron and breaks into ions, in the gas", "formula": "I2Pd", "about": "Each species is calculated as one molecule in vacuum, in its lowest form found. Molecules are chosen to fill series, and some have never been made.", "series": ["The ions of MI2, in the gas", "The ions of PdX2, in the gas", "Ions by the loss of I from MI2, in the gas", "Ions by the loss of X from PdX2, in the gas"], "method": {"program": "PySCF 2.15.1, with density fitting. Our own code converges most of its orbitals, by direct minimisation, moves the atoms, and does some of its sums in a faster order.", "structures": "Relaxed in ωB97X-D3(BJ) and def2-TZVP (def2-SVP on C and H past 12 atoms), with core potentials beyond Kr, and with diffuse s and p functions for an anion. Differences of its forces gave the harmonic vibrations. Hirshfeld's charges and spins rest on spherical, spin-restricted Hartree–Fock atoms in their ground configurations, with fractional fillings.", "search": "A neutral's shapes, conformers and spins were searched with the learned potential OrbMol-v2, and then with DFT. Each ion was relaxed in its likely spins, first in def2-SVP, from the neutral's structure, from forms that the potential proposed and, with up to 8 atoms, from stretched and bent ones. It's the lowest form that any start reached, even if its bonds changed. Other isomers weren't searched for, and may lie lower.", "energies": "Differences of single points on those structures, with all electrons and scalar relativity (X2C), in x2c-TZVPPall with diffuse s, p and d functions (on H, x2c-TZVPall with a diffuse s). Each electronic state is the lowest found in ωB97X-D3(BJ), and the other methods start from it. Open shells are unrestricted, and so is a singlet where that was found to lower it. The main method is ωB97M-V, whose VV10 term is added after convergence, and B2GP-PLYP is a double hybrid. Each species has the spin that is lowest in ωB97M-V, unless all three other functionals put another lower. PBE0, and r²SCAN more so, tend to spread a hole or an extra electron too widely, which makes such ions too stable. An anion counts only if it holds its electron, in ωB97M-V and at its own structure, since the energy of one that doesn't depends on the basis.", "CCSD(T)": "On BHandHLYP's determinant of the same state, in x2c-QZVPPall with diffuse s to f functions (on H, x2c-TZVPPall with diffuse s and p). The empty orbitals are cut to the natural ones with fillings over about 10⁻⁴, and MP2 adds the rest. The valence is correlated, with the outer core of groups 1 to 12 and the filled d shell of groups 13 and 14. It isn't extrapolated to a complete basis.", "shared_terms": "Every method's value includes the same spin–orbit shift, from two-component X2C with Boettger's screening, in a split-valence basis, with 30% exact and 70% non-collinear Slater exchange, whose spin part is scaled where a transition metal's spin would otherwise change. In tests that scaling itself lowered a state by up to 0.14 eV (2% of an ionisation energy), and which states had it isn't recorded. The shift can also miss much of a degenerate level's lowering, which matters most in small radicals of heavy metals. Adiabatic values and thresholds are for 0 K, with the same unscaled zero-point energies. Vertical ones have none. An affinity is positive where the anion lies below the neutral.", "neutrals_whose_search_was_refined_in_PBE0-D3(BJ)_in_dft": ["PdI2", "PdI"]}, "checks_against_measurements": ["On 24 measured vertical ionisation energies of transition metals' compounds (d⁰ and d¹⁰ halides and oxides, metallocenes and two carbonyls), ωB97M-V is off by a mean of 0.22 eV (2.3%), which passes the limit of 5% that was set beforehand, as do its trends. It had no case like this one, so this counts as unchecked.", "On 23 measured adiabatic ionisation energies of transition metals' compounds (small oxides, carbonyls, Cp compounds and three monofluorides), ωB97M-V is off by a mean of 0.22 eV (2.9%), which passes the limit of 5% that was set beforehand, as do its trends. It had no case like this one, so this counts as unchecked.", "On 36 measured adiabatic electron affinities of transition metals' compounds (mostly oxides and carbonyls, with only two halides), ωB97M-V is off by a mean of 0.20 eV (9.8%), which passes the limit of 12% that was set beforehand, as do its trends. It had no case like this one, so this counts as unchecked.", "On 14 measured vertical detachment energies (two thirds of them of metal halides' closed-shell anions), ωB97M-V is off by a mean of 0.13 eV (2.7%), but that is too few to judge. It gave no value for 1 more. Its mean signed error is -2.0%, and its largest is 0.22 eV. Its differences between related molecules are 17% off, and 5 of the 5 that are clearly not zero have the right sign. The other methods' mean errors are PBE0-D3(BJ) 11.1% on 14, r²SCAN-D4 15.0% on 14, B2GP-PLYP-D3(BJ) 5.4% on 14, CCSD(T) 1.2% on 14.", "On 16 measured thresholds of dissociative ionisation (of halomethanes, three hydrides and three carbonyls), ωB97M-V is off by a mean of 0.25 eV (2.1%), which passes the limit of 3% that was set beforehand, as do its trends. It had no case like this one, so this counts as unchecked.", "Vertical affinities and the other thresholds have no check of their own."], "check_of_the_search": "120 of these molecules, of up to 25 atoms, were drawn at random and calculated again from other starts, with twice the search. Of 63 main-group ones, 59 kept their ionisation energies and adiabatic affinity within 0.05 eV (about 0.5% of an ionisation energy), and in 1 a value changed by over 0.2 eV or only one search found the ion. Of 57 with a transition metal, 54 kept their ionisation energies and adiabatic affinity within 0.05 eV (about 0.5% of an ionisation energy), and in none a value changed by over 0.2 eV or only one search found the ion.", "check_in_a_second_code": "Psi4 1.11 repeated ωB97M-V's single points for 56 small molecules drawn at random, from its own first guess and with no search for the electronic state. Of 99 adiabatic ionisation energies and affinities, 88 agree within 0.02 eV (about 0.2% of an ionisation energy, or 1% of an affinity), and 9 differ by over 0.1 eV. In 8 of those Psi4's total energies are the higher, as they would be if it stopped in a higher state. The median difference is 0.3 meV. ", "doubts": ["ωB97X-D3(BJ)'s bonds from iodine to heavy atoms are often 1 to 2% shorter than PBE0-D3(BJ)'s, and probably too short and stiff. We estimate that this lowers every method's vertical affinity and detachment energy by about 0.05 eV for each iodine, and by up to 0.3 eV (10 to 17%) in SnI4.", "Some of these results are doubtful; see the notes after them."], "ionisation": {"vertical_ionisation_energy": {"eV": {"ωB97M-V": 8.91, "PBE0-D3(BJ)": 8.68, "r²SCAN-D4": 8.49, "B2GP-PLYP-D3(BJ)": 8.84, "CCSD(T)": 8.76}, "agreement": "They agree on its sign, and span 0.42 eV (5% of ωB97M-V's).", "of_which_eV": {"spin–orbit": -0.25}}, "adiabatic_ionisation_energy": {"the_ion_is": "rearranged", "eV": {"ωB97M-V": 8.43, "PBE0-D3(BJ)": 8.5, "r²SCAN-D4": 8.71, "B2GP-PLYP-D3(BJ)": 8.84, "CCSD(T)": 8.66}, "agreement": "They agree on its sign, and span 0.41 eV (5% of ωB97M-V's).", "of_which_eV": {"zero-point": 0.0, "spin–orbit": -0.04}}, "the_ion's_relaxation_from_the_neutral's_structure_in_ωB97M-V_eV": -0.68, "the_orbital_that_is_emptied_in_ωB97M-V": {"percent_on": {"I 5p": 81, "Pd 4d": 18}, "rms_radius_Å": 1.9, "without_that_electron_it_is_a": "doublet"}, "notes": ["PdI2⁺ has 1 new I–I contact at a bonding distance (2.66 Å).", "A spectrum is unlikely to show the adiabatic value, since that form is so unlike the neutral, and a barrier may lie between them.", "In the search's def2-SVP, the lowest form with the neutral's bonds is a doublet 0.9 eV higher, which may not be a minimum."]}, "attachment": {"vertical_electron_affinity": {"eV": {"ωB97M-V": 2.57, "PBE0-D3(BJ)": 2.48, "r²SCAN-D4": 2.4, "B2GP-PLYP-D3(BJ)": 2.24, "CCSD(T)": 2.36}, "agreement": "They agree on its sign, and span 0.33 eV (13% of ωB97M-V's).", "of_which_eV": {"spin–orbit": -0.04}}, "adiabatic_electron_affinity": {"eV": {"ωB97M-V": 4.08, "PBE0-D3(BJ)": 3.85, "r²SCAN-D4": 3.69, "B2GP-PLYP-D3(BJ)": 3.59, "CCSD(T)": 3.77}, "agreement": "They agree on its sign, and span 0.49 eV (12% of ωB97M-V's).", "of_which_eV": {"zero-point": 0.01, "spin–orbit": 0.14}}, "anion's_vertical_detachment_energy": {"eV": {"ωB97M-V": 4.37, "PBE0-D3(BJ)": 3.95, "r²SCAN-D4": 3.7, "B2GP-PLYP-D3(BJ)": 4.1, "CCSD(T)": 4.23}, "agreement": "They agree on its sign, and span 0.67 eV (15% of ωB97M-V's).", "of_which_eV": {"spin–orbit": -0.1}}, "the_ion's_relaxation_from_the_neutral's_structure_in_ωB97M-V_eV": -1.33, "the_extra_electron's_orbital_in_the_relaxed_anion_in_ωB97M-V": {"percent_on": {"I 5p": 69, "Pd 4d": 30}, "rms_radius_Å": 2.6, "without_that_electron_it_is_a": "triplet"}}, "breaking": {"a_threshold_is": "The least energy that an electron has to bring, for two parts at rest in their lowest forms. An ion can appear later than that, since no barrier or rate of breaking is calculated, and attachment happens only at the molecule's resonances, which aren't calculated either. A negative threshold means that the step gives out energy. To break a bond into neutrals or an ion pair, an electron usually has to excite the molecule first, which can take several eV more than the energy given. Only the breaks that are listed were calculated, and another, such as one within a ligand or the loss of H2 or HX, may need less.", "breaks": [{"parts": [{"species": "PdI", "name": "palladium monoiodide", "spins": {"PdI": "doublet", "PdI⁺": "triplet", "PdI⁻": "singlet"}, "in_ωB97M-V_eV": {"adiabatic ionisation energy": 8.65, "adiabatic electron affinity": 2.18}}, {"species": "I", "name": "iodine atom", "spins": {"I": "doublet", "I⁺": "triplet", "I⁻": "singlet"}, "in_ωB97M-V_eV": {"adiabatic ionisation energy": 10.32, "adiabatic electron affinity": 2.92}}], "thresholds": [{"bond dissociation energy at 0 K": "PdI2 → PdI + I", "eV": {"ωB97M-V": 1.32, "PBE0-D3(BJ)": 1.62, "r²SCAN-D4": 1.85, "B2GP-PLYP-D3(BJ)": 1.89, "CCSD(T)": 1.72}, "agreement": "They agree on its sign, and span 0.57 eV (43% of ωB97M-V's).", "of_which_eV": {"zero-point": -0.02, "spin–orbit": -0.38}}, {"dissociative ionisation": "e⁻ + PdI2 → PdI⁺ + I + 2 e⁻", "eV": {"ωB97M-V": 9.97, "PBE0-D3(BJ)": 10.29, "r²SCAN-D4": 10.47, "B2GP-PLYP-D3(BJ)": 10.57, "CCSD(T)": 10.39}, "agreement": "They agree on its sign, and span 0.60 eV (6% of ωB97M-V's).", "of_which_eV": {"zero-point": -0.02, "spin–orbit": -0.57}, "dissociation_energy_of_PdI2⁺_into_these_in_ωB97M-V_eV": 1.54}, {"dissociative ionisation": "e⁻ + PdI2 → PdI + I⁺ + 2 e⁻", "eV": {"ωB97M-V": 11.64, "PBE0-D3(BJ)": 11.98, "r²SCAN-D4": 12.24, "B2GP-PLYP-D3(BJ)": 12.16, "CCSD(T)": 11.97}, "agreement": "They agree on its sign, and span 0.60 eV (5% of ωB97M-V's).", "of_which_eV": {"zero-point": -0.02, "spin–orbit": -0.59}, "dissociation_energy_of_PdI2⁺_into_these_in_ωB97M-V_eV": 3.22}, {"dissociative attachment": "e⁻ + PdI2 → PdI⁻ + I", "eV": {"ωB97M-V": -0.86, "PBE0-D3(BJ)": -0.52, "r²SCAN-D4": -0.34, "B2GP-PLYP-D3(BJ)": -0.47, "CCSD(T)": -0.6}, "agreement": "They agree on its sign, and span 0.52 eV (60% of ωB97M-V's).", "of_which_eV": {"zero-point": -0.02, "spin–orbit": -0.23}, "dissociation_energy_of_PdI2⁻_into_these_in_ωB97M-V_eV": 3.21}, {"dissociative attachment": "e⁻ + PdI2 → PdI + I⁻", "eV": {"ωB97M-V": -1.6, "PBE0-D3(BJ)": -1.35, "r²SCAN-D4": -1.15, "B2GP-PLYP-D3(BJ)": -1.02, "CCSD(T)": -1.22}, "agreement": "They agree on its sign, and span 0.58 eV (36% of ωB97M-V's).", "of_which_eV": {"zero-point": -0.02, "spin–orbit": -0.07}, "dissociation_energy_of_PdI2⁻_into_these_in_ωB97M-V_eV": 2.47}, {"ion pair": "e⁻ + PdI2 → PdI⁺ + I⁻ + e⁻", "eV": {"ωB97M-V": 7.04, "PBE0-D3(BJ)": 7.33, "r²SCAN-D4": 7.47, "B2GP-PLYP-D3(BJ)": 7.65, "CCSD(T)": 7.45}, "agreement": "They agree on its sign, and span 0.61 eV (9% of ωB97M-V's).", "of_which_eV": {"zero-point": -0.02, "spin–orbit": -0.27}}]}], "notes": ["In ωB97M-V the lowest dissociative ionisation here is e⁻ + PdI2 → PdI⁺ + I + 2 e⁻, at 9.97 eV. It's the lowest in the other methods too.", "In ωB97M-V the lowest dissociative attachment here is e⁻ + PdI2 → PdI + I⁻, at -1.60 eV. It's the lowest in the other methods too."]}, "structures": [{"species": "PdI2", "spin": "singlet", "spins_relaxed": ["singlet", "triplet"], "in_ωB97X-D3(BJ)": {"parts": [{"part": "Pd", "count": 1, "Hirshfeld_charge_e": 0.41}, {"part": "I", "count": 2, "distances_Å": {"Pd–I": 2.448}, "Hirshfeld_charge_e": -0.21}], "angles_degrees": {"I–Pd–I": [85]}, "zero_point_energy_eV": 0.035, "harmonic_wavenumbers_cm⁻¹": "73 237 258", "atoms_Å": "Pd 0.000 0.000 0.000; I -2.147 -1.154 0.229; I 0.620 -1.879 -1.442"}}, {"species": "PdI2⁺", "spin": "doublet", "⟨S²⟩_in_ωB97M-V": 0.78, "spins_relaxed": ["doublet", "quartet"], "starts_relaxed": {"by the learned potential": 40, "by DFT": 11}, "in_ωB97X-D3(BJ)": {"parts": [{"part": "Pd", "count": 1, "Hirshfeld_charge_e": 0.55, "Hirshfeld_spin": 0.67}, {"part": "I", "count": 2, "distances_Å": {"Pd–I": 2.625}, "Hirshfeld_charge_e": 0.23, "Hirshfeld_spin": 0.17}], "angles_degrees": {"I–Pd–I": [61]}, "zero_point_energy_eV": 0.032, "harmonic_wavenumbers_cm⁻¹": "122 146 245", "atoms_Å": "Pd 0.000 0.000 0.000; I -2.166 -1.481 0.090; I -0.070 -2.252 -1.347"}}, {"species": "PdI2⁻", "spin": "doublet", "⟨S²⟩_in_ωB97M-V": 0.75, "spins_relaxed": ["doublet", "quartet"], "starts_relaxed": {"by the learned potential": 22, "by DFT": 8}, "in_ωB97X-D3(BJ)": {"parts": [{"part": "Pd", "count": 1, "Hirshfeld_charge_e": 0.33, "Hirshfeld_spin": 0.9}, {"part": "I", "count": 2, "distances_Å": {"Pd–I": 2.608}, "Hirshfeld_charge_e": -0.67, "Hirshfeld_spin": 0.05}], "angles_degrees": {"I–Pd–I": [180]}, "zero_point_energy_eV": 0.03, "harmonic_wavenumbers_cm⁻¹": "56 57 134 228", "atoms_Å": "Pd 0.000 0.000 0.000; I -2.060 0.752 1.411; I 2.061 -0.753 -1.409"}}], "notes_on_the_results": {"doubts": ["ωB97M-V is 0.42 eV from CCSD(T) for e⁻ + PdI2 → PdI⁺ + I + 2 e⁻ (and over 0.35 eV for 3 more thresholds), so the main value is unsure.", "The spin–orbit shift, which is only rough for a transition metal's ions, is 0.59 eV for e⁻ + PdI2 → PdI + I⁺ + 2 e⁻ (and over 0.3 eV for 2 more thresholds).", "The singlet of PdI⁺ lies too close to its triplet to be sure of its spin."]}, "run_times": ["ωB97X-D3(BJ) relaxations of a neutral species, with its vibrations, and its single points in four functionals and with spin–orbit coupling, and its ions at that structure, its Hartree–Fock orbitals and its dipole in small fields, in PySCF, 3 runs (1 to 3 atoms): 43 to 598 s each on 4 vCPUs (AMD EPYC).", "CCSD(T) in a quadruple-zeta basis, in PySCF, 9 runs (2 to 3 atoms): 67 to 658 s each on 8 vCPUs (AMD EPYC).", "search over the ions' shapes, conformers and spins, with the learned potential OrbMol-v2 (3 atoms): 16 s on 4 vCPUs (AMD EPYC).", "ωB97X-D3(BJ) relaxations of a cation, with its vibrations, and its single points in four functionals and with spin–orbit coupling, in PySCF, 3 runs (1 to 3 atoms): 61 to 942 s each on 4 vCPUs (AMD EPYC).", "ωB97X-D3(BJ) relaxations of an anion, with its vibrations, and its single points in four functionals and with spin–orbit coupling, in PySCF, 3 runs (1 to 3 atoms): 39 to 689 s each on 4 vCPUs (AMD EPYC).", "CCSD(T) in a quadruple-zeta basis, in PySCF, 3 runs (1 atoms): 11 to 45 s each on 4 vCPUs (AMD EPYC)."]}